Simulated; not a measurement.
{"formula": "Ca8Mg2Pd", "space_group": "C2/m", "property": "orbital make-up of the electronic states", "method": {"name": "r²SCAN, with Löwdin's projections of the states", "program": "our DFT code", "known_error": "In our tests on 61 crystals, our DFT code and VASP agreed within 0.05 eV on a centre and 1 point on a share nine times in ten, but another choice of orbitals often changes a share by 10 to 60% of itself, and typically moves a centre by 0.1 eV, or by 0.3 for an early metal's d and 0.7 for a metal's p."}, "notes": ["Our DFT code projects the states on free atoms' orbitals, made orthogonal by Löwdin's method, and our own script averages over energy, so counts and shares are approximate.", "A shell's centre is the mean energy of the middle 80% of its filled states, over all its element's atoms, and its marks are the means around their 10% and 90% points. Its count includes its share of the bonds, so a formally empty shell has one too.", "Energies are from the Fermi level, and states are counted down to −12 eV. A shell may have gaps between its marks, so its centre is a mean and needn't be a level. Weight in a distant band can pull a mark far out, and the centre too.", "Densities of states are of both spins, and are converged to about 5%, except beside narrow peaks and in dips. Those at the Fermi level are averaged over about 0.1 eV, so beside a steep edge they take in its tail.", "The rest of the states lies in shells that aren't named, such as most elements' outer s, or in no orbital, as between the atoms. Most metals' empty p shells aren't projected on, so their neighbours' counts and shares take in part of that weight.", "The empty d shell of Ca is projected on for the shares, and not for the counts.", "The d shell of Ca is wide enough to take in part of the neighbours' states, so its weight at the Fermi level can be too high."], "structure": {"cell": {"a": 19.283, "b": 5.769, "c": 7.258, "beta": 110.02}, "sites": [["Ca", "4i", 0.0925, 0, 0.4121], ["Ca", "4i", 0.1412, 0, 0.9494], ["Ca", "4i", 0.2937, 0, 0.7189], ["Ca", "4i", 0.4845, 0, 0.2175], ["Mg", "4i", 0.319, 0, 0.2814], ["Pd", "2a", 0, 0, 0]], "relaxed_in": "r²SCAN", "starting_structure": "a calculated one from the Alexandria database"}, "values": {"filled_shells": {"Pd 4d": {"electrons_per_atom": 9.7, "centre_eV": -2.98, "lower_mark_eV": -3.2, "upper_mark_eV": -2.8}}, "states_at_the_fermi_level_per_eV_per_atom": 1.0, "mean_states_per_eV_per_atom_in_ranges_from_the_fermi_level": {"−1.5 to 0 eV": 0.61, "−0.3 to 0 eV": 0.87, "0 to 0.3 eV": 1.07, "0 to 1.5 eV": 0.98}, "shares_at_the_fermi_level_percent": {"Ca 3d": 63, "Pd 4d": 1, "the rest": 36}, "states_at_the_fermi_level_per_eV_per_atom_of_its_element": {"Ca 3d": 0.87, "Pd 4d": 0.075}}, "ground_state": {"method": "r²SCAN", "program": "our DFT code", "energy_above_hull_meV_per_atom": 56, "magnetic_order": "none"}, "notes_on_the_results": {"notes": ["Within 1.5 eV of the Fermi level the density of states, per eV and atom and averaged over about 0.1 eV, is highest (1.17) at +1.25 eV. Within 1.5 eV of the Fermi level it is lowest (0.41) at −1.35 eV."]}, "run_times": {"this_property": ["Our DFT code, r²SCAN single point with density of states, 2 runs (11 atoms, 245 k-points, 1,440-point k-mesh for the density of states): 60 to 73 s each on 16 vCPUs (AMD EPYC).", "Of these, the runs added for the analysis of the shells (methods run: r²SCAN) used 16 vCPU-minutes.", "Of these, the runs added for the analysis of the Fermi level (methods run: r²SCAN) used 19 vCPU-minutes.", "A calculation may also rest on runs that weren't added for it."]}}